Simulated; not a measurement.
{"formula": "Ti4SnBi", "space_group": "C2/m", "property": "a calculation that gave no result", "of": {"calculation": "magnetocrystalline anisotropy", "settings": {"functional": "r2SCAN", "self-consistent": false}}, "method": {"name": "magnetocrystalline anisotropy, for the crystal as relaxed in r²SCAN", "program": "dft"}, "caution": "The crystal's structure or ground state is in some doubt; see the notes after the results.", "structure": {"cell": {"a": 9.667, "b": 3.549, "c": 7.065, "beta": 111.44}, "sites": [["Ti", "4i", 0.3309, 0, 0.1613], ["Ti", "4i", 0.3318, 0, 0.6701], ["Sn", "2a", 0, 0, 0], ["Bi", "2c", 0, 0, 0.5]], "relaxed_in": "r²SCAN", "starting_structure": "a calculated one from the Alexandria database"}, "ground_state": {"method": "r²SCAN", "program": "dft", "energy_above_hull_meV_per_atom": 55, "magnetic_order": "ferromagnetic"}, "notes_on_the_results": {"notes": ["The anisotropy is not settled, since the spins' response to spin–orbit coupling could not be solved.", "The remaining notes are on the crystal's structure and ground state.", "DFT often gives a metal weak moments that the real one lacks, so this one's may not be real."]}, "run_times": {"this_calculation": ["r²SCAN single point with force-theorem magnetic anisotropy, stopped by an error (6 atoms, 450 k-points, spin-polarised): 66 s on 16 vCPUs (Intel Xeon)."]}}